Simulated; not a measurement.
{"formula": "LaMgAl", "space_group": "P6_3/mmc", "property": "electric field gradients and quadrupole couplings", "method": {"name": "r²SCAN", "program": "dft", "known_error": "In our tests on 74 crystals, 83 quadrupole couplings of various elements lay typically 10% from the measured ones, and within 25% four times in five, though small ones can be far off."}, "notes": ["The gradients are for atoms at rest. Vzz is the tensor's principal value of largest size. A coupling is the size of eQVzz/h, for the isotope's tabulated quadrupole moment Q (Stone, IAEA, INDC(NDS)-0833, 2021)."], "caution": "Some of these results are doubtful; see the notes after them.", "structure": {"cell": {"a": 5.279, "c": 6.548}, "sites": [["La", "2c", "1/3", "2/3", 0.25], ["Mg", "2a", 0, 0, 0], ["Al", "2d", "1/3", "2/3", 0.75]], "relaxed_in": "r²SCAN", "starting_structure": "a calculated one from the Alexandria database"}, "values": {"sites": {"La": {"Vzz_1e21_V_per_m2": -10.0, "asymmetry": 0.0, "isotope": "139La", "quadrupole_coupling_size_MHz": 49.9, "highest_NQR_line_MHz": 10.7}, "Mg": {"Vzz_1e21_V_per_m2": 0.17, "asymmetry": 0.0, "isotope": "25Mg", "quadrupole_coupling_size_MHz": 0.83, "highest_NQR_line_MHz": 0.249}, "Al": {"Vzz_1e21_V_per_m2": -1.32, "asymmetry": 0.0, "Vzz_axis": "along c (towards a neighbouring La)", "isotope": "27Al", "quadrupole_coupling_size_MHz": 4.68, "highest_NQR_line_MHz": 1.41}}}, "ground_state": {"method": "r²SCAN", "program": "dft", "energy_above_hull_meV_per_atom": 66, "magnetic_order": "none"}, "notes_on_the_results": {"notes": ["By Löwdin's projections, Al's p orbital along the axis of Vzz holds 0.89 electrons, and the two across it 0.85 each on average. These counts move charge from anions to cations, so they compare only between sites with like neighbours, and to about 0.03 electron. In our tests an imbalance of under 0.2 electron followed the gradient poorly.", "At La and Mg, a coarser mesh of k-points may change the gradient by up to a quarter, or by 0.04 × 10²¹ V/m² where it is small.", "The remaining notes are on the crystal's structure and ground state.", "Another structure of this formula, one built by analogy with a form of YMgAl, in space group P-62m, lies 57 meV per atom below the crystal."]}, "run_times": {"this_property": ["r²SCAN single point with electric field gradients (6 atoms, 3,328 k-points): 11 s on 16 vCPUs (Intel Xeon).", "r²SCAN single point with electric field gradients (6 atoms, 1,440 k-points): 16 s on 4 vCPUs (Intel Xeon).", "r²SCAN single point (6 atoms, 800 k-points): 15 s on 4 vCPUs (Intel Xeon).", "Together these used 5.0 vCPU-minutes."]}}